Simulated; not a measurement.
{"what": "The passage of one Ag atom through monolayer h-BN with a divacancy.", "series": ["Metals through monolayer h-BN with a divacancy (the metal changes)", "Ag through openings in monolayer h-BN (the opening changes)", "Ag through sheets with a divacancy (the sheet changes)"], "method": "Plane-wave PAW DFT in our DFT code, with a smooth cutoff about 510 eV, Gaussian smearing of 0.01 eV, a dipole correction and a search for lower electronic states at each minimum and top. Structures, and every value that names no other method, are from r²SCAN+rVV10 on Γ alone, at its own lattice constant. The values of HSE06+rVV10, rev-vdW-DF2, RPBE are single points at those structures, and not their own minima or saddles. HSE06's rVV10 has our DFT code's own fitted damping. RPBE has no dispersion. The periodic cell is neutral, with one guest, and the sheet free-standing, with no substrate, metal film or field. Energies are static, with no zero-point or thermal terms, and with collinear spin and no spin–orbit coupling.", "search": "The learned potential PET-MAD-S 1.6 proposed the structures: it dropped the atom on up to ten spots of each face (or of one, where they're alike) and put it at 16 random places in the sheet, all within 2.5 Å of the defect's middle, and relaxed 1 way through, of which 1 had its minima relaxed in DFT. The minima and tops given here were then relaxed in r²SCAN+rVV10, with every atom free and the cell fixed, the tops by a climbing elastic band. The atom was also dropped into the widest channel in r²SCAN+rVV10 itself. The path is the lowest over all those hops, which may be joined through copies by symmetry. Hops that looked far lower than the highest weren't climbed. No path was tried on which the atom stays behind in place of one of the sheet's, so a lower route may exist.", "lab_check": "The barriers are unchecked, as we found no measured one for a metal's passage through a known opening. Against related measurements, mostly on supported sheets or bulk crystals, r²SCAN+rVV10 missed two of our marks. Taking a top under the free atom's energy plus 0.3 eV as passable, it gave 4 of 5 reported outcomes (3 of them inferred with DFT's help), but not the only one that was blocked, Au at bilayer silica. For K on graphene it gave a binding 46% (0.46 eV) stronger, and a height just over 7% lower, than those on graphite, against marks of 25% and 7%. It met our marks on 6 bond lengths in graphene's holes (1.2% off on average; 4 are EXAFS fits of N-doped carbon powders) and on adatoms' sites and magnetism (5 of 6 right, but not Co's site).", "known_errors": "The search can miss a lower path or minimum. A second one, with other random starts and twice the effort, moved 5 of 58 random cases' barriers by over 0.1 eV: one down by 0.4 eV (53%), and four up by 8 to 14%. Another learned potential led DFT to a barrier over 0.1 eV lower in 2 of 27 (by 4 to 5%), and to such a deeper minimum in 1 of 28 (by 7% of its binding). Cells about twice as large moved 10 barriers by 0.05 eV on average (1.5% of their mean, but 45% of the smallest), and their binding energies by up to 7%, though the cases that depend most on the k-mesh weren't among them. In 4 cases VASP, on the same structures, differed by up to 0.02 eV in the barrier (at most 8%) and up to 0.13 eV in the binding energy (29% of that one).", "definitions": "A minimum counts if the guest has pulled none of the sheet's atoms from its place and lies within 3.3 Å of the defect's axis, or else only where no other was found. A landing is the lowest such one that an atom dropped from that side relaxed into, which can lie within the sheet, or at which the proposed paths stopped at over 0.5 Å from the middle on that side, if the way from there has the same top. A barrier is the path's top over that landing, so it leaves out the energy to get away again afterwards. The binding energy is the free atom's and the empty sheet's, less that of the deepest minimum that counts, which needn't lie on the path. A height is over the sheet's middle plane, as that lies about the atom. The solid metal is fcc Ag.", "empty_sheet": {"cell": "B35N35", "unstrained_lattice_constant_A": 2.499, "faces_are_alike": true, "widest_straight_channel_radius_to_the_nuclei_A": 1.9, "buckling_A": 0.02, "cell_moment_muB": {"r²SCAN+rVV10": 0.0, "HSE06+rVV10": 0.0, "rev-vdW-DF2": 0.0, "RPBE": 0.0}, "highest_filled_and_lowest_empty_level_from_the_upper_vacuum_eV": {"r²SCAN+rVV10": [-6.04, -4.43], "HSE06+rVV10": [-6.59, -4.02]}, "about": "This is the lowest form that was found from starts near the plain cut. One whose atoms have hopped to other sites could be lower.", "largest_move_as_the_opening_relaxed_A": 0.24}, "free_atom_moment_muB": {"r²SCAN+rVV10": 1.0, "HSE06+rVV10": 1.0, "rev-vdW-DF2": 1.0, "RPBE": 1.0}, "outcome": "In r²SCAN+rVV10 the opening holds the atom 4.2 eV more tightly than the perfect sheet does, so getting away costs more than passing.", "energies": {"barrier_from_above_eV": {"r²SCAN+rVV10": 0.11, "HSE06+rVV10": 0.09, "rev-vdW-DF2": 0.16, "RPBE": 0.24}, "binding_energy_eV": {"r²SCAN+rVV10": 4.49, "HSE06+rVV10": 4.21, "rev-vdW-DF2": 4.11, "RPBE": 3.11}, "top_over_the_free_atom_eV": {"r²SCAN+rVV10": -4.37, "HSE06+rVV10": -4.12, "rev-vdW-DF2": -3.95, "RPBE": -2.87}, "deepest_minimum_over_the_solid_metal_eV": {"r²SCAN+rVV10": -1.32}, "top_over_the_solid_metal_eV": {"r²SCAN+rVV10": -1.21}, "deepest_minimum_over_an_adatom_on_the_perfect_sheet_eV": {"r²SCAN+rVV10": -4.19, "HSE06+rVV10": -4.03, "rev-vdW-DF2": -3.93, "RPBE": -3.33}, "top_over_an_adatom_on_the_perfect_sheet_eV": {"r²SCAN+rVV10": -4.08, "HSE06+rVV10": -3.94, "rev-vdW-DF2": -3.77, "RPBE": -3.09}}, "agreement": {"barrier_from_above": "The 4 functionals span 0.15 eV (136% of r²SCAN+rVV10's value), and agree on the sign.", "binding_energy": "The 4 functionals span 1.38 eV (31% of r²SCAN+rVV10's value), and agree on the sign.", "top_over_the_free_atom": "The 4 functionals span 1.50 eV (34% of r²SCAN+rVV10's value), and agree on the sign."}, "landing_from_above": {"height_A": 0.58, "nearest_neighbours_A": {"N": [2.06, 2.06], "B": [2.08, 2.08]}, "guest_hirshfeld_moment_muB": 0.16, "guest_bader_charge_e": 0.24, "largest_move_of_a_sheet_atom_A": 0.53, "cell_moment_muB": {"r²SCAN+rVV10": 1.0, "HSE06+rVV10": 1.0, "rev-vdW-DF2": 1.0, "RPBE": 1.0}, "highest_filled_and_lowest_empty_level_from_the_upper_vacuum_eV": {"r²SCAN+rVV10": [-5.62, -4.94], "HSE06+rVV10": [-6.14, -4.74]}}, "top_of_the_path": {"height_A": -0.0, "nearest_neighbours_A": {"N": [2.03, 2.03], "B": [2.04, 2.04]}, "guest_hirshfeld_moment_muB": 0.14, "guest_bader_charge_e": 0.21, "largest_move_of_a_sheet_atom_A": 0.38, "cell_moment_muB": {"r²SCAN+rVV10": 1.0, "HSE06+rVV10": 1.0, "rev-vdW-DF2": 1.0, "RPBE": 1.0}, "highest_filled_and_lowest_empty_level_from_the_upper_vacuum_eV": {"r²SCAN+rVV10": [-5.97, -5.09], "HSE06+rVV10": [-6.51, -4.92]}, "energy_of_bending_the_sheet_alone_eV": 1.06}, "path": {"about": "From above to below, in r²SCAN+rVV10. Energies count from the landing from above, and the images' include the smearing's entropy.", "steps": [{"minimum_eV": 0.0, "height_A": 0.58, "nearest_neighbours_A": {"N": [2.06, 2.06], "B": [2.08, 2.08]}}, {"hop": "climbed", "top_eV": 0.11, "images_height_A": [0.58, 0.48, -0.0, -0.49, -0.58], "images_eV": [0.0, 0.04, 0.11, 0.04, 0.0], "images_cell_moment_muB": [1.0, 1.0, 1.0, 1.0, 1.0]}, {"minimum_eV": 0.0, "height_A": -0.58, "nearest_neighbours_A": {"N": [2.06, 2.06], "B": [2.08, 2.08]}}], "crosses_this_far_from_the_axis_A": 0.0}, "structures": {"about": "Cartesian positions in Å, from r²SCAN+rVV10, of the guest and of 24 of the sheet's atoms about its way.", "cell": [[14.996, 0.0, 0.0], [-7.498, 12.987, 0.0], [0.0, 0.0, 14.0]], "empty": ["B -1.95 2.53 0.00", "N -0.71 1.88 0.00", "N -1.90 3.98 0.00", "B 1.90 -3.95 0.00", "B 0.79 -1.63 0.00", "N 1.93 -2.51 0.00", "B 1.81 0.13 0.00", "N 3.14 -0.41 0.00", "B 0.60 2.41 0.00", "N 1.81 1.63 0.00", "B -0.63 4.66 0.00", "N 0.61 3.90 0.00", "B 3.19 -1.84 0.00", "B 4.37 0.33 0.00", "B 3.07 2.43 0.00", "N -4.39 -0.34 0.00", "B -4.35 -1.78 0.00", "N -3.07 -2.48 0.00", "B -3.17 0.42 0.00", "N -1.98 -0.32 -0.01", "N -3.20 1.85 0.00", "B -0.57 -3.87 0.00", "B -1.79 -1.72 0.00", "N -0.51 -2.38 0.00"], "landing_from_above": ["Ag -0.03 0.02 0.83", "B -1.86 2.54 0.27", "N -0.60 1.96 0.48", "N -1.87 3.99 0.08", "B 1.87 -3.99 0.05", "B 0.61 -1.90 0.34", "N 1.87 -2.54 0.20", "B 1.95 0.42 0.34", "N 3.13 -0.35 0.20", "B 0.64 2.59 0.20", "N 1.91 1.84 0.16", "B -0.63 4.71 -0.01", "N 0.64 4.01 -0.01", "B 3.12 -1.80 0.16", "B 4.39 0.37 0.04", "B 3.15 2.55 -0.02", "N -4.39 -0.37 0.08", "B -4.39 -1.81 0.00", "N -3.15 -2.56 0.00", "B -3.13 0.35 0.27", "N -2.00 -0.47 0.49", "N -3.11 1.80 0.22", "B -0.63 -4.00 -0.01", "B -1.92 -1.85 0.21", "N -0.64 -2.57 0.16"], "top_of_the_path": ["Ag -0.04 0.02 0.00", "B -1.87 2.53 -0.15", "N -0.61 1.94 -0.34", "N -1.88 3.99 -0.13", "B 1.88 -3.99 0.11", "B 0.61 -1.90 0.17", "N 1.87 -2.54 0.10", "B 1.95 0.42 -0.17", "N 3.14 -0.35 -0.10", "B 0.64 2.59 -0.28", "N 1.91 1.85 -0.26", "B -0.63 4.71 -0.16", "N 0.64 4.02 -0.23", "B 3.12 -1.80 0.00", "B 4.39 0.37 -0.11", "B 3.16 2.56 -0.20", "N -4.40 -0.37 0.14", "B -4.39 -1.81 0.16", "N -3.16 -2.57 0.23", "B -3.13 0.35 0.15", "N -1.99 -0.44 0.35", "N -3.11 1.80 0.00", "B -0.64 -4.02 0.20", "B -1.92 -1.85 0.29", "N -0.64 -2.58 0.26"]}, "run_times": ["relaxation with r²SCAN+rVV10 in our DFT code (2 atoms): 4 s on 8 vCPUs (AMD EPYC).", "starting structures, relaxed by the learned potential PET-MAD-S 1.6 (70 atoms): 67 s on 4 vCPUs (AMD EPYC).", "r²SCAN+rVV10 relaxations in our DFT code, with searches for lower electronic states, 21 runs (70 to 71 atoms): 45 to 203 s each on 16 vCPUs (AMD EPYC, Intel Xeon).", "a search for resting places and paths, by the learned potential PET-MAD-S 1.6 (71 atoms): 166 s on 8 vCPUs (AMD EPYC).", "r²SCAN+rVV10 climbing elastic band in our DFT code, with a search for lower electronic states at its top (71 atoms): 384 s on 16 vCPUs (AMD EPYC).", "single points in our DFT code, with searches for lower electronic states, by r²SCAN+rVV10, rev-vdW-DF2, RPBE, 4 runs (1 to 71 atoms): 39 to 189 s each on 16 vCPUs (AMD EPYC).", "HSE06+rVV10 single point in our DFT code, started from r²SCAN+rVV10's, with searches for lower electronic states, 4 runs (1 to 71 atoms): 16 to 45 s each on one H200.", "single points in our DFT code, with searches for lower electronic states, by r²SCAN+rVV10 (70 atoms): 116 s on 16 vCPUs (Intel Xeon).", "r²SCAN+rVV10 relaxation of the solid metal in our DFT code (1 atoms): 7 s on 8 vCPUs (AMD EPYC)."]}